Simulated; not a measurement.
{"formula": "K3Cu3As2", "space_group": "R-3m", "property": "elastic stiffness", "method": {"name": "r²SCAN, from the stresses under strains of about 1% with the atoms relaxed, at 0 K", "program": "dft", "known_error": "In our tests of r²SCAN on semiconductors and insulators without moments, the bulk modulus was typically 6% from the measured one (167 crystals), and the shear modulus 4%, mostly too high (57)."}, "notes": ["The constants are the independent ones, in Voigt's notation, with x along a and y in the plane of a and b.", "The first three moduli are a polycrystal's, as Hill's means of Reuss's and Voigt's bounds, and they give the sound speeds and the Debye temperature. The hydrostatic bulk modulus is a single crystal's, in the limit of zero pressure. The minimum conductivity is Cahill's estimate of what vibrations alone would carry in the same solid fully disordered, at high temperature, and isn't the crystal's.", "An elastically stable crystal can still have unstable vibrations.", "The remaining notes are on the crystal's structure and ground state.", "The gap in r²SCAN is typically 20 to 30% too narrow, by our tests."], "caution": "Some of these results are doubtful; see the notes after them.", "structure": {"cell": {"a": 5.749, "c": 20.505}, "sites": [["K", "3a", 0, 0, 0], ["K", "6c", 0, 0, 0.4105], ["Cu", "9d", 0.5, 0, 0.5], ["As", "6c", 0, 0, 0.2469]], "relaxed_in": "r²SCAN", "starting_structure": "a calculated one from the Materials Project"}, "values": {"bulk_modulus_GPa": 27.5, "shear_modulus_GPa": 13.0, "young_modulus_GPa": 33.6, "poisson_ratio": 0.3, "elastically_stable": true, "elastic_constants_GPa": {"C11": 45.5, "C12": 13.3, "C13": 19.7, "C33": 53.2, "C44": 16.6, "C14": -10.7}, "density_g_per_cm3": 3.89, "hydrostatic_bulk_modulus_GPa": 27.2, "bulk_modulus_bounds_GPa": [27.2, 27.7], "shear_modulus_bounds_GPa": [10.0, 16.0], "universal_anisotropy_index": 3.0, "bulk_over_shear_modulus": 2.12, "young_moduli_along_x_y_z_GPa": [26.0, 26.0, 40.0], "linear_compressibilities_along_x_y_z_per_TPa": [14.2, 14.2, 8.25], "longitudinal_sound_speed_km_per_s": 3.39, "transverse_sound_speed_km_per_s": 1.83, "mean_sound_speed_km_per_s": 2.04, "debye_temperature_K": 209, "minimum_lattice_thermal_conductivity_W_per_m_K": 0.47}, "ground_state": {"method": "r²SCAN", "program": "dft", "energy_above_hull_meV_per_atom": 0, "magnetic_order": "none"}, "notes_on_the_results": {"notes": ["The crystal is so anisotropic that its polycrystal's shear modulus, and what follows from that, is only a rough guide."]}, "run_times": {"this_property": ["r²SCAN relaxation in a fixed cell for the elastic constants, 4 runs (8 atoms, 108 k-points): from 9 s to 12 s (both of those: 4 steps) on 16 vCPUs (AMD EPYC), summing to 44 s.", "r²SCAN relaxation in a fixed cell for the elastic constants (8 atoms, 108 k-points, 2 steps): 12 s on 4 vCPUs (AMD EPYC).", "Together these used 13 vCPU-minutes."]}}